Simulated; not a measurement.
{"formula": "NaSrAsO4", "space_group": "Pnma", "property": "electric field gradients and quadrupole couplings", "method": {"name": "r²SCAN", "program": "dft", "known_error": "In our tests on 74 crystals, 83 quadrupole couplings of various elements lay typically 10% from the measured ones, and within 25% four times in five, though small ones can be far off."}, "notes": ["The gradients are for atoms at rest. Vzz is the tensor's principal value of largest size. A coupling is the size of eQVzz/h, for the isotope's tabulated quadrupole moment Q (Stone, IAEA, INDC(NDS)-0833, 2021). A site's number counts its element's sites in the structure's order.", "The remaining notes are on the crystal's structure and ground state.", "The gap in r²SCAN is typically 20 to 30% too narrow, by our tests."], "caution": "Some of these results are doubtful; see the notes after them.", "values": {"sites": {"Na": {"Vzz_1e21_V_per_m2": -0.99, "asymmetry": 0.72, "isotope": "23Na", "quadrupole_coupling_size_MHz": 2.5, "highest_NQR_line_MHz": 1.35}, "Sr": {"Vzz_1e21_V_per_m2": 7.65, "asymmetry": 0.02, "isotope": "87Sr", "quadrupole_coupling_size_MHz": 56.4, "highest_NQR_line_MHz": 9.4}, "As": {"Vzz_1e21_V_per_m2": -3.34, "asymmetry": 0.8, "Vzz_axis": "at 13° to its shortest bond (to O)", "isotope": "75As", "quadrupole_coupling_size_MHz": 25.1, "highest_NQR_line_MHz": 13.8}, "O1": {"Vzz_1e21_V_per_m2": 12.7, "asymmetry": 0.01, "isotope": "17O", "quadrupole_coupling_size_MHz": 7.83, "highest_NQR_line_MHz": 2.35}, "O2": {"Vzz_1e21_V_per_m2": 12.9, "asymmetry": 0.04, "isotope": "17O", "quadrupole_coupling_size_MHz": 7.97, "highest_NQR_line_MHz": 2.39}, "O3": {"Vzz_1e21_V_per_m2": 11.9, "asymmetry": 0.07, "isotope": "17O", "quadrupole_coupling_size_MHz": 7.36, "highest_NQR_line_MHz": 2.21}}}, "structure": {"cell": {"a": 11.94, "b": 6.987, "c": 5.26}, "sites": [["Na", "4a", 0, 0, 0], ["Sr", "4c", 0.219, 0.25, 0.477], ["As", "4c", 0.4095, 0.25, 0.9191], ["O", "4c", 0.0398, 0.25, 0.7061], ["O", "4c", 0.4073, 0.25, 0.2388], ["O", "8d", 0.1593, 0.5585, 0.2918]], "relaxed_in": "r²SCAN", "starting_structure": "a guess, made by putting other elements into another crystal's structure, and relaxing or resizing it with learned potentials"}, "ground_state": {"method": "r²SCAN", "program": "dft", "energy_above_hull_meV_per_atom": 0, "magnetic_order": "none"}, "notes_on_the_results": {"notes": ["By Löwdin's projections, As's p orbital along the axis of Vzz holds 0.68 electrons, and the two across it 0.68 each on average. These counts move charge from anions to cations, so they compare only between sites with like neighbours, and to about 0.03 electron. In our tests an imbalance of under 0.2 electron followed the gradient poorly.", "Where the asymmetry is near 1, Vzz's sign and axis say little."]}, "run_times": {"this_property": ["r²SCAN single point with electric field gradients (28 atoms, 108 k-points): 9 s on 16 vCPUs (Intel Xeon).", "r²SCAN single point (28 atoms, 108 k-points): 22 s on 16 vCPUs (Intel Xeon).", "Together these used 8.3 vCPU-minutes."]}}